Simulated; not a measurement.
{"step": "SiCl3* → SiCl2* + Cl*", "face": "hexagonal MoSi₂(10-11)", "about": "Part of a network of reactions for the thermal atomic layer deposition of MoSi2 on itself. The slab was cut from the crystal at rev-vdW-DF2's lattice (a = 4.612, c = 6.600 Å), and is 6.8 Å thick, with its lowest 45% of atoms held and Si outermost. In rev-vdW-DF2 it had the lowest surface energy, by only 0.7%, of 24 endings of 6 low-index faces that aren't polar, each in its smallest cell, at chemical potentials midway between those of the film's equilibria with its two neighbouring solids. In rev-vdW-DF2's tests of this slab with Cl, CO and an adatom, a finer k-mesh than the energies' moved an energy of adsorption by up to 0.02 eV (1.5%), a wider cell (where the site was the same) by 0.02 eV (1.3%), and more held layers by 0.03 eV (2.0%), where the percentages are of those energies' mean size. The solid MoSi2 of a cycle's reactions is the usual form, against which this one's static energy is +0.028 eV an atom in rev-vdW-DF2. The film is taken to be this form of the crystal, though it may grow in another, or be amorphous.", "method": "Plane-wave PAW DFT in our DFT code. rev-vdW-DF2 made the structures and vibrations, from starts that learned potentials proposed, and r²SCAN+rVV10, optB88-vdW and RPBE are single points on those structures. optB88-vdW is close kin to rev-vdW-DF2, so their agreement shows little, and RPBE has no dispersion, so it binds large fragments too weakly. A star marks what is adsorbed. Each fragment is alone in its cell on a clean face, where a film that grows is crowded and rough. Energies are electronic, with no zero-point energy unless they say so. The slab is Mo18Si42, with its lowest 27 atoms held, in a cell of 1.07 nm² by 22.5 Å, with a dipole correction. Its k-mesh is 2×2 shifted for structures and 3×3 for energies, which are extrapolated from a Gaussian smearing of 0.2 eV. Each energy had a search for lower electronic states. rev-vdW-DF2's also tested for a magnet, and the other methods have spin only where it found one. Wavenumbers are with the slab held still, so by the reduced mass the stretch of a bond to one of its atoms is too low, by up to about half where that atom is much the lighter. Reactants and products are each at their lowest found, and apart, from runs that aren't among those timed here. Atoms count as bonded within 1.22 times the sum of their covalent radii plus 0.1 Å, and hollows of different stacking aren't told apart.", "search": "The learned potential PET-MAD began 18 scans and 40 guesses with the bonds half made, and refined the lowest, which it also tried at 24 other places. Another learned potential climbed from 32 copies of the lowest tops. DFT tried 2 of the lowest paths, and a lower one may exist. Moves between sites and conformers are taken to be faster than the step. One calculator jumped between all these structures, which is the likely cause of any warning on its trajectory's energy.", "known_errors": ["Against 15 barriers of small molecules on Ru, Rh, Ir and NiAl, derived from measurements (three are those of functionals that match molecular beams, one of them RPBE), the mean absolute error was 0.41 eV (46% of the mean size) in rev-vdW-DF2, 0.50 (55%) in r²SCAN+rVV10, 0.35 (39%) in optB88-vdW and 0.16 (18%) in RPBE. On average rev-vdW-DF2 put the 7 from the gas 0.56 eV (77%) too low, the 5 splittings on the surface 0.29 eV (31%) too low and the 3 recombinations 0.28 eV (22%) too high. In rev-vdW-DF2, 29 differences between them of over 0.2 eV (0.87 on average) were 58% off, and 86% had the right sign. So rev-vdW-DF2 missed our pass mark (0.2 eV and 25%, with differences under 50% off and 85% right in sign). RPBE met it. Trends between faces are barely tested. No measured case had a halogen, a precursor or a large ligand, or was on Mo or a silicide.", "A random 162 steps were searched again on PET-MAD alone, about three times as hard and from another seed. In rev-vdW-DF2 its top was over 0.1 eV lower (about 14% of a typical barrier) in 24, and that much higher in 11. Only 10 of the lower ones were converged saddles that lead to the products, and those were at most 0.5 eV lower.", "As a test of the program alone, VASP made r²SCAN+rVV10 single points on the same structures for 1099 steps of smaller fragments without spin. Its barriers differed from our DFT code's by a mean 0.004 eV (0.6% of their mean size), and by at most 0.03."], "outcome": "The top is a saddle that was converged on DFT's forces, with a negative curvature along its mode. DFT relaxations from its two sides gave the structures before and after it. Those could stop at 0.05 eV/Å, so either may be a shelf and no true minimum. The saddle's mode hardly changes the reacting Cl–Si distance, so it's mainly another motion, such as a turn, a slide or an approach to the slab.", "top_above_the_reactants_eV": {"rev-vdW-DF2": 0.33, "r²SCAN+rVV10": 0.32, "optB88-vdW": 0.36, "RPBE": 0.38, "range": "0.06 eV, 17% of their mean size (0.04 eV without RPBE)"}, "reaction_energy_eV": {"rev-vdW-DF2": -0.86, "r²SCAN+rVV10": -0.97, "optB88-vdW": -0.79, "RPBE": -0.55, "range": "0.42 eV, 53% of their mean size (0.18 eV without RPBE)", "signs": "agree"}, "rates": {"about": "By transition-state theory, at kT/h over the highest in free energy of the top and the two sides, with no tunnelling, diffusion or count of equivalent paths. Where two fragments meet, a constant is per site, and is to be multiplied by both coverages. The adsorbate's atoms vibrate harmonically on a rigid slab, with imaginary modes and those under 50 cm⁻¹ raised to that, which understates the entropy of what is loosely bound.", "°C": [200, 300, 400], "forward": {"rev-vdW-DF2_zero_point_change_to_the_top_eV": -0.01, "rev-vdW-DF2_prefactor_over_the_top_at_300_°C_per_s": "2.1e+12", "log10_rate_constant_per_s": {"rev-vdW-DF2": [8.9, 9.5, 10.0], "r²SCAN+rVV10": [9.0, 9.6, 10.0], "optB88-vdW": [8.6, 9.3, 9.7], "RPBE": [8.4, 9.1, 9.6], "range": [0.6, 0.5, 0.4], "range_without_RPBE": [0.4, 0.3, 0.3]}}, "backward": {"rev-vdW-DF2_zero_point_change_to_the_top_eV": 0.0, "rev-vdW-DF2_prefactor_over_the_top_at_300_°C_per_s": "4.8e+12", "log10_rate_constant_per_s": {"rev-vdW-DF2": [0.1, 2.3, 3.8], "r²SCAN+rVV10": [-1.1, 1.4, 3.0], "optB88-vdW": [0.4, 2.6, 4.1], "RPBE": [2.8, 4.6, 5.8], "range": [3.9, 3.2, 2.8], "range_without_RPBE": [1.5, 1.2, 1.1]}}}, "in_rev-vdW-DF2": {"apart": {"SiCl3*": "Si to 1 Si", "Cl*": "Cl to 1 Mo and 1 Si", "SiCl2*": "Si to 1 Mo and 1 Si"}, "along_the_path": {"before": {"eV_against_the_top_on_the_structures_mesh": -0.15, "parting_Cl1–Si2_Å": 2.07, "bonded": "Si to 1 Si"}, "top": {"eV_against_the_top_on_the_structures_mesh": 0.0, "parting_Cl1–Si2_Å": 2.1, "bonded": "Si to 1 Si"}, "after": {"eV_against_the_top_on_the_structures_mesh": -0.94, "parting_Cl1–Si2_Å": 3.48, "bonded": "Cl to 1 Si; Si to 1 Mo and 1 Si"}}, "at_the_top": {"bonds_to_the_slab_Å": {"Si2–Si(s)": [2.47]}, "own_bonds_Å": {"Cl1–Si2": 2.1, "Si2–Cl3": 2.07, "Si2–Cl4": 2.1}, "bader_charge_e": -0.27, "bader_charges_e": {"Cl1": -0.72, "Si2": 1.89, "Cl3": -0.73, "Cl4": -0.71}, "work_function_eV": {"clean": 5.07, "with_it": 5.36}, "largest_move_of_a_slab_atom_Å": 0.36, "wavenumbers_cm-1": "49i 28 35 82 104 113 156 178 251 437 469 517", "structure_Å": "Cl1 0.00 0.00 2.33; Si2 -2.04 0.06 1.82; Cl3 -2.73 1.76 2.77; Cl4 -2.73 -1.57 2.94; Si(s) -3.62 -0.56 0.03"}}, "run_times": ["a search for a fragment's poses with the learned potential PET-MAD (64 atoms): 417 s on 16 vCPUs (AMD EPYC).", "a search for a step's saddles with the learned potential PET-MAD (64 atoms): 817 s on 16 vCPUs (Intel Xeon).", "rev-vdW-DF2 search for a saddle and its ends in our DFT code, with the learned potential PET-MAD choosing the steps, 2 runs (64 atoms): 481 to 520 s each on 16 vCPUs (AMD EPYC, Intel Xeon).", "rev-vdW-DF2 relaxation of a slab in our DFT code (60 atoms): 35 s on 16 vCPUs (Intel Xeon).", "rev-vdW-DF2 single point on a slab in our DFT code, with a search for lower electronic states, 3 runs (60 to 64 atoms): 17 to 306 s each on 16 vCPUs (AMD EPYC, Intel Xeon).", "r²SCAN+rVV10 single point on a slab in our DFT code, with a search for lower electronic states, 2 runs (60 to 64 atoms): 61 s each on 16 vCPUs (AMD EPYC).", "optB88-vdW single point on a slab in our DFT code, with a search for lower electronic states, 2 runs (60 to 64 atoms): 45 to 101 s each on 16 vCPUs (Intel Xeon).", "RPBE single point on a slab in our DFT code, with a search for lower electronic states, 2 runs (60 to 64 atoms): 14 to 34 s each on 16 vCPUs (AMD EPYC, Intel Xeon).", "searches for saddles and their ends with a learned potential, and not DFT (64 atoms): 14 s on one shared H100.", "rev-vdW-DF2 force constants of an adsorbate by finite differences in our DFT code (64 atoms): 187 s on 16 vCPUs (AMD EPYC)."]}